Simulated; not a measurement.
{"formula": "AgZnInSe3", "space_group": "Cm", "property": "point defect", "of": {"defect": "Mn on Zn's site"}, "method": {"name": "DD-RSH-CAM supercell at one k-point, with the atoms held where r²SCAN+rVV10 left them after a search in PBEsol, and corrected for its size", "program": "VASP 6.6.1, with our DFT code for the band gap and the permittivities, and pydefect 0.10.1 for the correction", "known_error": "Only four levels of V to Ni in semiconductors were checked, which were 0.5 eV from measured ones on average and up to 1.2."}, "notes": ["Those differ slightly, which adds to the error of any difference between the runs, and can by itself fail a check.", "VASP then ran DD-RSH-CAM on four of the defect's structures and on the perfect cell, with the atoms held. Those are the states that were stable in r²SCAN or might become so, with any other spin that lay lowest in PBEsol but that neither of the two could hold, and the hybrid hasn't tested any other charge. The valence-band top is the perfect cell's highest level, moved by r²SCAN's step from its k-point to the true top, and the gap of 1.3 eV is DD-RSH-CAM's by our DFT code. DD-RSH-CAM's share of exact exchange falls from 100% at short range to 13% at long range, which is the inverse of the crystal's electronic permittivity, and is half way between at 0.4 Å.", "Where Mn has a partly filled d or f shell, its levels are less sure, since its structures and spins come from semilocal functionals, and a hybrid too can misplace such a shell.", "Only the nearest neighbours are listed, so longer bonds may be left out.", "The remaining notes are on the crystal's structure and ground state.", "r²SCAN+rVV10 puts Cu's and Ag's filled d levels too high, so such a compound's gap is typically 0.6 to 1.1 eV too narrow, and can close."], "caution": "Some of these results are doubtful; see the notes after them.", "values": {"host_band_gap_eV": 1.35, "stable_charges": [0], "transition_levels": []}, "structure": {"cell": {"a": 13.861, "b": 4.132, "c": 5.985, "beta": 115.6}, "sites": [["Ag", "2a", 0, 0, 0], ["Zn", "2a", 0.3405, 0, 0.3465], ["In", "2a", 0.6696, 0, 0.6629], ["Se", "2a", 0.1792, 0, 0.9424], ["Se", "2a", 0.496, 0, 0.2661], ["Se", "2a", 0.8344, 0, 0.5642]], "relaxed_in": "r²SCAN+rVV10", "starting_structure": "a calculated one, made by putting other elements into a structure from the Materials Project or the Crystallography Open Database and relaxing it with the learned potential PET-OMat"}, "ground_state": {"method": "r²SCAN+rVV10", "program": "our DFT code", "energy_above_hull_meV_per_atom": 18, "magnetic_order": "none"}, "notes_on_the_results": {"notes": ["Charges from +3 to −1 were calculated, in a supercell of 48 atoms whose images lie 10.2 Å apart. There, at one mean-value k-point, away from Γ, VASP relaxed 28 defect structures with PBEsol, and then, with r²SCAN+rVV10, the best at each charge that the defect held. A relaxation stops, often at its first step in the second functional, once it is predicted to gain under 4 meV more in the first or 8 meV in the second, and that gain is counted. One that runs out of steps may have up to 50 meV left. The size correction (after Kumagai and Oba) uses a static permittivity of 9.7 to 10.5 by axis, from our DFT code's perturbation theory with r²SCAN. That functional gives this crystal a direct gap of only 0.42 eV, so the permittivity is a rough one, from a coarse k-mesh that avoids the points of high symmetry.", "The defect is neutral at every Fermi level, with no level found in the gap. No positive state was found to be stable in the gap (though the crossing (+1/0) lies only 0.25 eV inside the valence band). No negative state was found to be stable in the gap.", "Counting from the valence-band top, the study from r²SCAN+rVV10's energies, in HSE06's gap of 1.0 eV, has no level in the gap.", "At a charge of 0, with five unpaired electrons and 98% of the atoms' spin on one Mn, it has 4 Se at 2.47 to 2.55 Å, where Zn had 4 Se at 2.40 to 2.48 Å.", "In DD-RSH-CAM some of the charge is in a band at a charge of +2, so that state is left out.", "These further numbers aren't settled. A state at a charge of +3 isn't counted, since a carrier is held only weakly or loosely, and a distortion that wasn't calculated might trap it. If it is counted, then by DD-RSH-CAM's own states, at +3, +2, +1 and 0, the uncounted state at a charge of +3 misses being stable by 1.55 eV. The energy of so spread a hole depends on the cell. At its one k-point, the perfect crystal's highest filled level lies 0.37 eV below the valence-band top, and the hole gains up to 0.22 eV by exchange with itself."]}, "run_times": {"this_property": ["Our DFT code, r²SCAN DFPT permittivity and Born charges with their ground state (6 atoms, 243 k-points, further k-points of its own for the field's response): 76 s on 16 vCPUs (AMD EPYC).", "Our DFT code, RPA@r²SCAN dielectric matrix at one q-point with its ground state (6 atoms, 6 k-points, 645 empty bands, 150 eV screening cutoff): 22 s on 16 vCPUs (AMD EPYC).", "Our DFT code, DD-RSH-CAM single point (6 atoms, 135 k-points): 1.9 min on 16 vCPUs (AMD EPYC).", "Our DFT code, DD-RSH-CAM's screened stand-in single point with band energies (6 atoms, 135 k-points, bands at 1 k-point): 2.4 min on 16 vCPUs (AMD EPYC).", "Our DFT code, r²SCAN single point, 2 runs (6 atoms): 14 s (64 k-points) and 22 s (243 k-points) on 4 vCPUs (AMD EPYC).", "Our DFT code, r²SCAN single point with band energies (6 atoms, 144 k-points, bands at 283 k-points): 15 s on 16 vCPUs (AMD EPYC).", "Our DFT code, r²SCAN single point with band energies, 2 runs (6 atoms): 9 s (135 k-points, bands at 4 k-points) and 14 s (144 k-points, bands at 10 k-points) on 4 vCPUs (AMD EPYC).", "Our DFT code, HSE06 single point with band energies (6 atoms, 135 k-points, bands at 1 k-point): 85 s on 16 vCPUs (AMD EPYC).", "Our DFT code, HSE06 single point (6 atoms, 135 k-points): 72 s on 16 vCPUs (AMD EPYC).", "Our DFT code, r²SCAN DFPT permittivity and Born charges with their ground state (6 atoms, 48 k-points): 2.8 min on 4 vCPUs (AMD EPYC).", "Our DFT code, r²SCAN DFPT Γ-point phonons with their ground state (6 atoms, 48 k-points): 4.2 min on 16 vCPUs (AMD EPYC).", "pydefect, finite-size charge corrections, 33 runs: 2 to 3 s each on 4 vCPUs, summing to 71 s.", "Its runs, timed or not, include those on the perfect crystal, and the semilocal search for the defect's structures."]}}